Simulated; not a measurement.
{"formula": "AgBIF4", "space_group": "C2/m", "property": "refractive index and optical absorption", "method": {"name": "r²SCAN+rVV10 by independent particles, moved to HSE06's gap, without excitons, local fields, phonons or spin–orbit coupling", "program": "dft", "known_error": "In our tests on 54 crystals with direct gaps over 1.2 eV, it missed the refractive index measured below the gap by 3% on average, while Abbe numbers were about a quarter too high, and absorption near the edge was often only half the measured."}, "notes": ["Local fields, which are strong in a molecule or a molecular ion, would lower the index most along its bonds, and can halve the birefringence. If p, d or f levels of I form a band edge, spin–orbit coupling mixes them, which can shrink the spread between polarisations.", "The onsets share the error of HSE06's gap. In our tests on 80 compounds of Cu or Ag, HSE06 missed the measured gap by 0.35 eV on average, and was usually too narrow.", "Coordinates of k are in the reciprocal axes of the conventional cell.", "The remaining notes are on the crystal's structure and ground state.", "With spin–orbit coupling a gap in r²SCAN+rVV10 is usually too narrow, so it needn't be nearer the real one than the gap without."], "caution": "Some of these results are doubtful; see the notes after them.", "structure": {"cell": {"a": 10.348, "b": 7.334, "c": 6.049, "beta": 98.06}, "sites": [["Ag", "4i", 0.2203, 0, 0.1546], ["B", "4i", 0.3782, 0, 0.7553], ["I", "4i", 0.0353, 0, 0.7353], ["F", "4i", 0.3084, 0, 0.5388], ["F", "4i", 0.51, 0, 0.751], ["F", "8j", 0.1614, 0.3456, 0.1288]], "relaxed_in": "r²SCAN+rVV10", "starting_structure": "a calculated one from the Alexandria database"}, "values": {"refractive_index_at_long_wavelengths": 2.4, "electronic_permittivity": 6.63, "refractive_index_at_589_nm": 2.18, "refractive_index_at_589_nm_by_polarisation": {"along b": 1.61, "at 22° from a": 1.72, "at 31° from c": 3.18}, "birefringence_at_long_wavelengths": 2.107, "birefringence_at_589_nm": 1.573, "abbe_number": null, "onset_of_direct_absorption_at_1_per_μm_eV": 1.35, "onset_above_band_gap_eV": 0.51, "onset_of_direct_absorption_at_10_per_μm_eV": 1.38, "direct_absorption_at_589_nm_per_μm": 6.5, "efficiency_of_an_ideal_solar_cell_0.5_μm_thick_by_direct_absorption_percent": 17.4}, "ground_state": {"method": "r²SCAN+rVV10", "program": "dft", "energy_above_hull_meV_per_atom": 38, "magnetic_order": "none"}, "notes_on_the_results": {"notes": ["Every transition is moved up by 0.50 eV, which makes the least direct gap 1.35 eV, as in HSE06. The band gap in HSE06 is 0.84 eV, and without phonons nothing is absorbed between the two.", "The transition across r²SCAN+rVV10's least direct gap, at the zone-boundary point k = (0.5, 0.5, −0.5), is allowed: its Kane energy 2|p|²/m is 1.55 eV, as a mean over polarisations.", "Some polarisation reaches 1 per μm at 1.35 eV, and at 5.09 eV all of them do, a spread of 3.74 eV. The first polarisation lies along c and the last along b, 90° apart.", "Up to 8 eV, the mean ε₂, smoothed by 0.1 eV, has peaks of 13 at 1.5 eV, 15 at 2.6 eV, 1.9 at 3.7 eV and 1.2 at 6.2 eV.", "Light of 589 nm lies above the direct gap, so the index there is the real part of a complex one, which we haven't tested and which can change fast with the wavelength. The mean index rises by 1.7585 from 656 to 486 nm, for an Abbe number of 0.7, which doesn't count, since the crystal absorbs at or near those wavelengths.", "The mean indices, the absorption, its onsets and the efficiency are from n and k averaged over the three principal polarisations, whose permittivities are the eigenvalues of the complex tensor. The electronic permittivity is the mean of those eigenvalues in the static limit, and so needn't be the mean index squared. At 589 nm the three polarisations have indices of 1.61, 1.77 and 3.16, and coefficients 4πk/λ of 0.33, 2.7 and 16 per μm. The principal polarisations aren't all linear here, so their indices differ from those of linear ones, which give the birefringence. The onsets that are given for single polarisations are for linear ones, which needn't be these. Where the polarisations differ much, a real film or powder can be far from their mean, depending on its grains' size and orientation.", "Sunlight (AM1.5G) offers 52.5 mA/cm² above the band gap of 0.84 eV, of which a film 500 nm thick on a mirror, with no reflection at its front, absorbs 34.8 by direct transitions. With only the radiative loss of a perfect absorber with that gap, a film's efficiency would be 17.4%. With so indirect a gap a real film also absorbs with a phonon's help, as silicon does, and could be far more efficient.", "Spin–orbit coupling, which is left out, narrows the least direct gap by 0.17 eV, and may move the onsets by as much. The absorption at 589 nm could then be much stronger.", "The remaining notes are on the crystal's structure and ground state.", "In r²SCAN+rVV10, a gap as narrow as this crystal's is often half the real one, or less."]}, "run_times": {"this_property": ["HSE06 single point with band energies (14 atoms, 72 k-points, bands at 3 k-points): 29 s on 16 vCPUs (AMD EPYC).", "HSE06 single point (14 atoms, 72 k-points): 24 s on 16 vCPUs (Intel Xeon).", "r²SCAN+rVV10 single point with independent-particle optics (14 atoms, 150 k-points, 75-point k-mesh for the optics, 114 bands, k·p interpolation between the k-points): 14 s on 16 vCPUs (AMD EPYC).", "r²SCAN+rVV10 single point with independent-particle optics (14 atoms, 150 k-points, 1 k-point for the optics, 20 empty bands): 11 s on 16 vCPUs (AMD EPYC).", "Together these used 21 vCPU-minutes."]}}